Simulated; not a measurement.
{"formula": "TaFeIrZn", "space_group": "F-43m", "property": "optical response and colour of a metal", "method": {"name": "r²SCAN", "program": "dft", "known_error": "In our tests on 21 metals, its reflectance near 633 nm missed the measured one by 4 percentage points in the median, but by 19 to 28 in copper, TiN and AuAl₂, and in an earlier test by 38 in VN."}, "notes": ["The spectrum is that of independent particles, without local fields or spin–orbit coupling. The free electrons' damping isn't calculated, but taken as 0.1 eV. The transitions between bands are smeared by 0.1 eV, and their lifetimes, which would smooth peaks and dips, are left out.", "A reflectance is a flat surface's at normal incidence, and the colour is that of its mirror reflection in daylight. They and ε are means over polarisations. The film is free-standing and has that mean ε, and the sunlight is AM1.5G. The sphere is far smaller than the wavelength, and a value for a range is a mean over photon energy. The dip is the lowest clear local minimum from 390 to 750 nm, and its place is only rough.", "These are the figures of the magnetic order that is given, and can change much with that order. The plasma energy and colour can be far off if the moments are false. Its magnetic order, with its orbitals, has less symmetry than the structure, and so adds to any difference between polarisations. Domains, or warmth, would average that part out.", "The lowest plasmon is taken as the first energy at which ε₁ rises through zero with an ε₂ under 2, or under 5 if that zero is sharp. The strongest peak of energy loss can lie far higher. Over 8 eV ε₁ often grazes zero, so the plasmon can be many eV wide, and another zero could have counted. Its energy hasn't been tested against measurement.", "The remaining notes are on the crystal's structure and ground state.", "r²SCAN puts the magnetic metals Cr, Fe and Co too low in energy beside many of their compounds, so one that has been made can seem unstable, most of all where that element is among its competing phases.", "r²SCAN can give a metal moments that are too large, or that the real one lacks, and can choose the wrong order."], "caution": "The crystal's structure or ground state is in some doubt; see the notes after the results.", "values": {"unscreened_plasma_energy_of_free_electrons_eV": 2.08, "lowest_plasmon_eV": 16.26, "interband_onset_eV": null, "reflectance_percent": {"450 nm": 45, "550 nm": 46, "633 nm": 46, "650 nm": 46}, "permittivity_at_633_nm": {"ε1": 8.1, "ε2": 17}, "dip_in_reflectance": {"wavelength_nm": 460, "reflectance_percent": 45}, "interband_ε2": {"0.5 eV": 79, "0.75 eV": 48, "1 eV": 32, "1.25 eV": 24, "1.5 eV": 22, "2 eV": 17, "3 eV": 20, "5 eV": 11}, "colour_CIELAB": {"L*": 74, "a*": -1, "b*": 1, "C*": 1}, "sunlight_absorbed_by_an_opaque_piece_percent": 47, "daylight_through_a_10_nm_film_percent": 25, "width_of_hyperbolic_range_eV": null, "absorption_of_a_small_sphere_in_water_um2_per_um3": {"400 to 700 nm": 9.7, "700 to 1350 nm": 5.7}, "mean_interband_ε2_from_800_to_2500_nm": 37}, "structure": {"cell": {"a": 6.109}, "sites": [["Ta", "4a", 0, 0, 0], ["Fe", "4c", 0.25, 0.25, 0.25], ["Ir", "4d", 0.75, 0.75, 0.75], ["Zn", "4b", 0.5, 0.5, 0.5]], "relaxed_in": "r²SCAN", "starting_structure": "a calculated one from the Open Quantum Materials Database"}, "ground_state": {"method": "r²SCAN", "program": "dft", "energy_above_hull_meV_per_atom": 61, "magnetic_order": "antiferromagnetic"}, "notes_on_the_results": {"notes": ["The free electrons' plasma energy is 2.08 eV (2.2 along c, 2.0 along b and 2.0 along a). The mean ε₁ first rises through zero at 1.22 eV, but with an ε₂ of 25 that is too damped to count as a plasmon. The lowest zero that is sharp, or has little loss, is the plasmon at 16.26 eV.", "Up to 8 eV, the mean ε₂ of the transitions between bands has a local peak of 26 at 3.3 eV. It is already over 1 at 0.3 eV, the lowest energy that is looked at, so no onset is given. A clear window, in which it stays under 1 just above the plasmon, is looked for only where the plasmon lies under 5 eV.", "The absorption of a small sphere of it in water has no strong, clear peak between 0.5 and 5 eV, but rises to 49 μm² per μm³ by 5 eV. The sphere's plasmon needs ε₁ near −3.5 and a small ε₂.", "From 1.08 eV to 1.24 eV, ε₁ is negative for one polarisation and positive for another, and that is the widest of several such stretches. But to count as hyperbolic it has to be larger in size than ε₂ in both, and no such range is 0.05 eV wide. Within that stretch it comes nearest at 1.16 eV, where ε is −3.6 + 22i along c and 0.74 + 29i along b.", "The order of its spins splits polarisations that the structure makes alike, so its contrast between polarisations and any hyperbolic range may owe something to that order, and aren't given as values.", "The remaining notes are on the crystal's structure and ground state.", "In its magnetic order, a distortion strains the crystal by up to 1.4%, which is averaged out in the structure that is given."]}, "run_times": {"this_property": ["r²SCAN single point with independent-particle optics (8 atoms, 768 k-points, 384-point k-mesh for the optics, 125 bands, k·p interpolation between the k-points, spin-polarised): 3.6 min on 4 vCPUs (AMD EPYC)."]}}